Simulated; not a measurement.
{"formula": "Sr2CaAl2P4", "space_group": "C2/m", "property": "lattice thermal conductivity", "of": {"temperature_K": 600}, "method": {"name": "the phonons' Boltzmann equation with three-phonon, four-phonon and isotope scattering, and wave-like tunnelling between branches, on forces from r²SCAN", "program": "The DFT code, phono3py 4.13 and FourPhonon 1.3, with our own scripts for the force constants", "known_error": "In our test of r²SCAN near 300 K on 44 crystals that are bonded in three dimensions, it lay typically 13% above single crystals' measured values and 50% above polycrystals', and one in ten was off by a factor of 2."}, "notes": ["Sr and Ca are ordered here on sites with like surroundings, over which a real sample may mix them at random. The conductivity is the ordered model's. Scattering by disorder is left out, so the disordered alloy's may be several times lower, above all where it mixes unlike masses.", "The conductivity is a mean over directions, for the perfect lattice as it is at 0 K, whether or not that survives to this temperature.", "The force constants were fitted to the forces in 158 randomly displaced supercells, with Born charges found by perturbation theory with r²SCAN.", "The strongest bonds set the cubic forces' share, which says little of a loosely held atom.", "The carriers' medians are weighted by the heat that each mode carries, and that of the free path needn't be the product of the other two. These medians follow whichever modes still carry the heat, so more scattering can raise them.", "The carriers' speed along a direction is only its part that way, and the figures that name no direction are of the mean.", "Branches are counted from the lowest at each wavevector.", "The phonons' mesh has 1,350 wavevectors, and a listed mode's share of the heat is that of all its equivalent wavevectors together. The modes nearest Γ also stand for the longer waves that the mesh misses, so their shares, and those of the lowest frequencies, depend on the mesh.", "Tunnelling between branches is in the conductivity, and is left out of the shares of the heat and of the medians.", "An element's sites are numbered in the order in which the structure lists them.", "Wavevectors q are in the reciprocal axes of the conventional cell."], "structure": {"cell": {"a": 15.344, "b": 3.957, "c": 7.379, "beta": 110.17}, "sites": [["Sr", "4i", 0.1214, 0, 0.5407], ["Ca", "2a", 0, 0, 0], ["Al", "4i", 0.3286, 0, 0.0207], ["P", "4i", 0.2135, 0, 0.1871], ["P", "4i", 0.4729, 0, 0.2561]], "relaxed_in": "r²SCAN", "starting_structure": "a calculated one from the Alexandria database"}, "values": {"conductivity_W_per_m_K": 1.9, "conductivity_by_axis_W_per_m_K": {"a": 1.6, "b": 2.9, "c": 1.3}, "isotopically_pure_conductivity_W_per_m_K": 1.9, "conductivity_in_100_nm_grains_W_per_m_K": 1.6, "conductivity_by_axis_within_one_100_nm_grain_W_per_m_K": {"a": 1.4, "b": 2.5, "c": 1.0}, "frequency_below_which_heat_is_carried_in_100_nm_grains_cm-1": {"50%": 77, "90%": 228}, "percent_of_heat_by_the_lowest_three_branches_in_100_nm_grains": 52, "lattice_thermal_diffusivity_mm2_per_s": 1.1, "isochoric_heat_capacity_MJ_per_m3_K": 1.72, "heat_carriers": {"median_free_path_nm": 8.5, "median_speed_km_per_s": 2.8, "median_lifetime_ps": 3.2, "percent_of_heat_capacity_that_carries_half_the_heat": 1.5}, "heat_carriers_along_the_best_direction": {"median_speed_km_per_s": 2.0, "median_lifetime_ps": 2.5, "percent_of_heat_capacity_that_carries_half_the_heat": 2.1}, "heat_carriers_along_the_worst_direction": {"median_speed_km_per_s": 2.4, "median_lifetime_ps": 5.4, "percent_of_heat_capacity_that_carries_half_the_heat": 0.32}, "frequency_below_which_heat_is_carried_cm-1": {"50%": 66, "90%": 210}, "percent_of_heat_by_frequency_cm-1": {"0 to 50": 37, "50 to 100": 29, "100 to 150": 15, "150 to 200": 8, "200 to 250": 4, "250 to 300": 2, "300 to 350": 2, "over 350": 3}, "percent_of_heat_by_branch": {"1": 13, "2": 25, "3": 22, "4": 4, "5": 4, "6": 2, "7 to 27": 29}, "modes_that_carry_the_most_heat": [{"branch": 3, "at": "q = (0, 1/15, 0)", "equivalent_wavevectors": 2, "frequency_cm-1": 36, "speed_km_per_s": 6.2, "lifetime_ps": 26, "percent_of_heat": 3.6}, {"branch": 2, "at": "q = (0, 1/15, 1/9)", "equivalent_wavevectors": 4, "frequency_cm-1": 29, "speed_km_per_s": 3.7, "lifetime_ps": 36, "percent_of_heat": 2.6}, {"branch": 3, "at": "q = (0, 0, 1/9)", "equivalent_wavevectors": 2, "frequency_cm-1": 31, "speed_km_per_s": 5.8, "lifetime_ps": 20, "percent_of_heat": 2.1}, {"branch": 3, "at": "q = (1/5, 1/15, 0)", "equivalent_wavevectors": 4, "frequency_cm-1": 42, "speed_km_per_s": 5.6, "lifetime_ps": 10, "percent_of_heat": 1.7}, {"branch": 2, "at": "q = (1/5, 0, −1/9)", "equivalent_wavevectors": 2, "frequency_cm-1": 20, "speed_km_per_s": 3.6, "lifetime_ps": 39, "percent_of_heat": 1.6}, {"branch": 3, "at": "q = (1/5, 1/15, −1/9)", "equivalent_wavevectors": 4, "frequency_cm-1": 45, "speed_km_per_s": 5.5, "lifetime_ps": 9.4, "percent_of_heat": 1.5}, {"branch": 3, "at": "q = (1/5, 0, 0)", "equivalent_wavevectors": 2, "frequency_cm-1": 26, "speed_km_per_s": 5.5, "lifetime_ps": 18, "percent_of_heat": 1.4}, {"branch": 3, "at": "q = (0, 1/15, 1/9)", "equivalent_wavevectors": 4, "frequency_cm-1": 43, "speed_km_per_s": 5.4, "lifetime_ps": 7.0, "percent_of_heat": 1.1}], "heat_capacity_weighted_anharmonic_linewidth_percent_of_frequency": 3.2, "cubic_forces_at_classical_thermal_displacements_percent_of_harmonic": 26, "four_phonon_percent_of_heat_carrying_phonons_scattering": 13, "tunnelling_percent_of_conductivity": 11}, "ground_state": {"method": "r²SCAN", "program": "dft", "energy_above_hull_meV_per_atom": 49, "magnetic_order": "none"}, "notes_on_the_results": {"notes": ["The conductivity would be 15% higher without four-phonon scattering, and 2% lower in the relaxation-time approximation.", "Our own correction for the longest sound waves, which phono3py's mesh samples poorly, gives 9% of the conductivity.", "The grains' walls are taken to scatter every phonon. The conductivity in grains includes 0.21 W/(m K) of tunnelling, which was calculated again with the walls' scattering added to the modes' widths. The values by axis within one grain include tunnelling.", "Tunnelling isn't calculated again for the mean values without four-phonon scattering and with one isotope of each element, but is held at 0.21 W/(m K).", "By the fitted force constants, the lowest optical mode at Γ is 72 cm⁻¹, moving the atoms mostly along b, with 99% of its kinetic energy on Sr; and the lowest mode of the waves that double the cell, at q = (0, 0, 1/2), is 50 cm⁻¹, moving the atoms mostly along b, with 44% of its kinetic energy on Sr, 29% on P (17% on P1 and 12% on P2), 15% on Al and 12% on Ca. A mode can be low because its atoms are heavy, so these shares needn't show which atom is held most loosely.", "A separate calculation of its harmonic spectrum, by frozen waves, found no imaginary mode at its own wavevectors.", "The remaining notes are on the crystal's structure and ground state.", "At its size, the gap in r²SCAN is typically 20 to 40% too narrow, by our tests, and can be under half the real one."]}, "run_times": {"this_property": ["Drawing of randomly displaced supercells: 1 s on 4 vCPUs (AMD EPYC).", "r²SCAN single point, 74 runs: from 8 s (45 atoms, 2×2×2 k-mesh) to 21 s (45 atoms, 18 k-points) on 16 vCPUs (AMD EPYC), summing to 15 min.", "r²SCAN single point, 88 runs: from 9 s (27 atoms, 2×2×2 k-mesh) to 29 s (36 atoms, 2×2×2 k-mesh) on 4 vCPUs (AMD EPYC), summing to 26 min.", "r²SCAN DFPT permittivity and Born charges with their ground state (9 atoms, 135 k-points, 525-point k-mesh for the density and further k-points of its own for the field's response): 90 s on 16 vCPUs (AMD EPYC).", "phono3py and FourPhonon, phonon Boltzmann transport with three-phonon scattering and randomly sampled four-phonon processes, after a fit of force constants to given forces (9 atoms, 1,350 three-phonon q-points): 6.2 min on 16 vCPUs (Intel Xeon).", "Together these used 7.7 vCPU-hours."]}}